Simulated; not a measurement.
{"formula": "TiTaMnRu", "space_group": "P4mm", "property": "orbital make-up of the electronic states", "method": {"name": "r²SCAN, with Löwdin's projections of the states", "program": "our DFT code", "known_error": "In our tests on 61 crystals, our DFT code and VASP agreed within 0.05 eV on a centre and 1 point on a share nine times in ten, but another choice of orbitals often changes a share by 10 to 60% of itself, and typically moves a centre by 0.1 eV, or by 0.3 for an early metal's d and 0.7 for a metal's p."}, "notes": ["Our DFT code projects the states on free atoms' orbitals, made orthogonal by Löwdin's method, and our own script averages over energy, so counts and shares are approximate.", "A shell's centre is the mean energy of the middle 80% of its filled states, over all its element's atoms, and its marks are the means around their 10% and 90% points. Its count includes its share of the bonds, so a formally empty shell has one too.", "Energies are from the Fermi level, and states are counted down to −12 eV, or −17 for Ti 3d and Ta 5d. A shell may have gaps between its marks, so its centre is a mean and needn't be a level. Weight in a distant band can pull a mark far out, and the centre too.", "Densities of states are of both spins, and are converged to about 5%, except beside narrow peaks and in dips. Those at the Fermi level are averaged over about 0.1 eV, so beside a steep edge they take in its tail.", "The rest of the states lies in shells that aren't named, such as most elements' outer s, or in no orbital, as between the atoms. Most metals' empty p shells aren't projected on, so their neighbours' counts and shares take in part of that weight.", "These states are calculated without spin–orbit coupling, which would split Ta 5d."], "structure": {"cell": {"a": 3.06, "c": 6.122}, "sites": [["Ti", "1a", 0, 0, 0], ["Ta", "1a", 0, 0, 0.481], ["Mn", "1b", 0.5, 0.5, 0.2408], ["Ru", "1b", 0.5, 0.5, 0.7456]], "relaxed_in": "r²SCAN", "starting_structure": "a calculated one from the Alexandria database"}, "values": {"filled_shells": {"Ti 3d": {"electrons_per_atom": 2.8, "centre_eV": -2.37, "lower_mark_eV": -4.3, "upper_mark_eV": -1.0}, "Ta 5d": {"electrons_per_atom": 3.9, "centre_eV": -3.18, "lower_mark_eV": -5.0, "upper_mark_eV": -1.3}, "Mn 3d": {"electrons_per_atom": 6.0, "centre_eV": -1.83, "lower_mark_eV": -3.5, "upper_mark_eV": -0.9}, "Ru 4d": {"electrons_per_atom": 7.3, "centre_eV": -3.21, "lower_mark_eV": -4.9, "upper_mark_eV": -1.5}}, "states_at_the_fermi_level_per_eV_per_atom": 0.21, "mean_states_per_eV_per_atom_in_ranges_from_the_fermi_level": {"−1.5 to 0 eV": 0.78, "−0.3 to 0 eV": 0.15, "0 to 0.3 eV": 0.27, "0 to 1.5 eV": 1.14}, "shares_at_the_fermi_level_percent": {"Mn 3d": 21, "Ti 3d": 21, "Ta 5d": 19, "Ru 4d": 14, "the rest": 25}, "states_at_the_fermi_level_per_eV_per_atom_of_its_element": {"Ti 3d": 0.18, "Ta 5d": 0.16, "Mn 3d": 0.18, "Ru 4d": 0.12}}, "ground_state": {"method": "r²SCAN", "program": "our DFT code", "energy_above_hull_meV_per_atom": 41, "magnetic_order": "none"}, "notes_on_the_results": {"notes": ["Within 1.5 eV of the Fermi level the density of states, per eV and atom and averaged over about 0.1 eV, is highest (2.52) at +1.15 eV. Within 1.5 eV of the Fermi level it is lowest (0.14) at −0.10 eV."]}, "run_times": {"this_property": ["Our DFT code, r²SCAN single point with density of states (4 atoms, 864 k-points, 4,851-point k-mesh for the density of states): 30 s on 4 vCPUs (AMD EPYC)."]}}